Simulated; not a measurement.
{"formula": "Mg2CoNpO6", "space_group": "R3", "property": "band gap", "method": {"name": "HSE06, without phonons or spin–orbit coupling", "program": "dft", "known_error": "We have no test on such magnets, and in our tests on four magnetic dioxides of actinides HSE06 missed the measured gap by 0.3 eV on average."}, "notes": ["The least direct gap is taken within one spin.", "HSE06's band edges were sought on its k-mesh, at points where the ground state's bands lie at or near their edges, and where its own levels pointed to a narrower gap. So a place that symmetry doesn't fix is usually taken from those bands, and is only rough.", "Excitations within a partly filled d shell can absorb light far below this gap.", "Spin–orbit coupling, which is left out, splits a partly filled f shell, and may change this gap markedly.", "Coordinates of k are in the reciprocal axes of the conventional cell.", "The remaining notes are on the crystal's structure and ground state.", "A partly filled 5f shell has several states in r²SCAN, and a calculation can end in one that is up to 0.1 eV per atom above the lowest, with another gap and another ranking of the magnetic orders.", "The ground state's moments on neptunium are the spins alone, without the orbital moments that spin–orbit coupling brings. The real moments on neptunium, and their order, may be quite different, or they may vanish.", "r²SCAN puts the filled 5f levels of neptunium too high and the empty ones too low, so the real gap may be much wider than r²SCAN's, as it was by 1.5 to 2 eV in our tests of three dioxides.", "r²SCAN+U can choose the wrong magnetic order, or give one to a crystal that really has none."], "structure": {"cell": {"a": 5.276, "c": 14.198}, "sites": [["Mg", "3a", 0, 0, 0], ["Mg", "3a", 0, 0, 0.4938], ["Co", "3a", 0, 0, 0.2063], ["Np", "3a", 0, 0, 0.7001], ["O", "9b", 0.0312, 0.358, 0.7703], ["O", "9b", 0.0337, 0.6682, 0.2723]], "relaxed_in": "r²SCAN+U (U = 2.3 eV on Co)", "starting_structure": "a calculated one from the Alexandria database"}, "values": {"band_gap_eV": 2.92, "gap_type": "between opposite spins", "valence_top_at": "near k = (0, 0.25, 1.25)", "conduction_bottom_at": "zone-boundary point k = (0, 0, 1.5)", "least_direct_gap_eV": 3.29, "least_direct_gap_at": "zone-boundary point k = (0, 0, 1.5)", "band_gap_with_spin_orbit_eV": null, "sizes_of_the_largest_moments_within_atomic_spheres_μB": {"Co": 2.6, "Np": 1.12}}, "ground_state": {"method": "r²SCAN+U", "program": "dft", "energy_above_hull_meV_per_atom": 39, "band_gap_eV": 1.98, "band_gap_with_spin_orbit_eV": 1.83, "magnetic_order": "ferromagnetic"}, "notes_on_the_results": {"notes": ["The valence top is in the minority spin, and the conduction bottom in the other.", "HSE06 with spin–orbit coupling isn't set up here for magnets. The change that the coupling makes in r²SCAN+U would leave a gap of 2.77 eV, but what it does to this partly filled shell there needn't hold in HSE06."]}, "run_times": {"this_property": ["HSE06 single point, 2 runs (10 atoms, 4×4×4 k-mesh, spin-polarised): 43 to 71 s each on 16 vCPUs.", "PBEsol+U single point, 2 runs (10 atoms, 25 k-points, spin-polarised): 7 to 8 s each on 4 vCPUs (Intel Xeon).", "PBEsol+U search for the lowest filling of the orbitals (10 atoms, 25 k-points, spin-polarised, light settings): 87 s on 4 vCPUs (Intel Xeon).", "Together these used 37 vCPU-minutes."]}}